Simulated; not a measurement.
{"formula": "CrPO4", "space_group": "Pnma", "property": "electric field gradients and quadrupole couplings", "method": {"name": "r²SCAN+U (U = 1 eV on Cr)", "program": "dft", "known_error": "In our tests on 74 crystals, none a known magnet or with a U, 83 quadrupole couplings lay typically 10% from the measured ones, but small ones can be far off, and in four salts with nearly degenerate d orbitals Fe's Mössbauer splittings were mostly 1.6 to 3 times too large."}, "notes": ["The gradients are for atoms at rest. Vzz is the tensor's principal value of largest size. A coupling is the size of eQVzz/h, for the isotope's tabulated quadrupole moment Q (Stone, IAEA, INDC(NDS)-0833, 2021). A site's number counts its element's sites in the structure's order.", "The gradients are those of the magnetic state, whose order, uneven filling of the orbitals or slight distortion can give a site a gradient or an asymmetry that the structure's symmetry forbids. Where it makes a site's atoms differ, the largest is given. An NQR line leaves out the hyperfine field of that order, which would split it.", "The remaining notes are on the crystal's structure and ground state.", "In our tests on oxides, the gap in r²SCAN with a U missed measured ones by 0.5 eV on average, and was about as often too wide as too narrow.", "r²SCAN+U can choose the wrong magnetic order, or give one to a crystal that really has none."], "caution": "Some of these results are doubtful; see the notes after them.", "values": {"sites": {"Cr": {"Vzz_1e21_V_per_m2": -7.45, "asymmetry": 0.74, "isotope": "53Cr", "quadrupole_coupling_size_MHz": 27.0, "highest_NQR_line_MHz": 14.7}, "P": {"Vzz_1e21_V_per_m2": -1.88, "asymmetry": 0.68}, "O1": {"Vzz_1e21_V_per_m2": 10.0, "asymmetry": 0.93, "Vzz_axis": "towards a neighbouring P", "isotope": "17O", "quadrupole_coupling_size_MHz": 6.2, "highest_NQR_line_MHz": 1.66}, "O2": {"Vzz_1e21_V_per_m2": 9.75, "asymmetry": 0.97, "isotope": "17O", "quadrupole_coupling_size_MHz": 6.04, "highest_NQR_line_MHz": 1.6}, "O3": {"Vzz_1e21_V_per_m2": 9.56, "asymmetry": 0.51, "Vzz_axis": "at 17° to its shortest bond (to P)", "isotope": "17O", "quadrupole_coupling_size_MHz": 5.92, "highest_NQR_line_MHz": 1.7}}}, "structure": {"cell": {"a": 8.623, "b": 6.275, "c": 4.674}, "sites": [["Cr", "4a", 0, 0, 0], ["P", "4c", 0.1767, 0.25, 0.4776], ["O", "4c", 0.1183, 0.25, 0.7962], ["O", "4c", 0.3587, 0.25, 0.4419], ["O", "8d", 0.1228, 0.0468, 0.3364]], "relaxed_in": "r²SCAN+U (U = 1 eV on Cr)", "starting_structure": "a calculated one from the Alexandria database"}, "ground_state": {"method": "r²SCAN+U", "program": "dft", "energy_above_hull_meV_per_atom": 13, "magnetic_order": "antiferromagnetic"}, "notes_on_the_results": {"notes": ["By Löwdin's projections, O1's p orbital along the axis of Vzz holds 1.54 electrons, and the two across it 1.77 each on average; O2's p orbital along the axis of Vzz holds 1.54 electrons, and the two across it 1.77 each on average; O3's p orbital along the axis of Vzz holds 1.55 electrons, and the two across it 1.78 each on average. These counts move charge from anions to cations, so they compare only between sites with like neighbours, and to about 0.03 electron. In our tests such counts followed large changes of a gradient, but not always those of about 10%.", "Where the asymmetry is near 1, Vzz's sign and axis say little.", "The remaining notes are on the crystal's structure and ground state.", "The crystal lies 13 meV per atom above another structure of this formula, a measured one (COD 1544344) in space group Imma."]}, "run_times": {"this_property": ["r²SCAN+U single point with electric field gradients (24 atoms, 144 k-points, spin-polarised): 17 s on 16 vCPUs (AMD EPYC).", "r²SCAN+U single point (24 atoms, 144 k-points, spin-polarised): 20 s on 16 vCPUs (AMD EPYC).", "Together these used 9.9 vCPU-minutes."]}}